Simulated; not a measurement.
{"formula": "SrLaPt2Zn2", "space_group": "P-3m1", "property": "orbital make-up of the electronic states", "method": {"name": "r²SCAN, with Löwdin's projections of the states", "program": "our DFT code", "known_error": "In our tests on 61 crystals, our DFT code and VASP agreed within 0.05 eV on a centre and 1 point on a share nine times in ten, but another choice of orbitals often changes a share by 10 to 60% of itself, and typically moves a centre by 0.1 eV, or by 0.3 for an early metal's d and 0.7 for a metal's p."}, "notes": ["Our DFT code projects the states on free atoms' orbitals, made orthogonal by Löwdin's method, and our own script averages over energy, so counts and shares are approximate.", "A shell's centre is the mean energy of the middle 80% of its filled states, over all its element's atoms, and its marks are the means around their 10% and 90% points. Its count includes its share of the bonds, so a formally empty shell has one too.", "In our tests against measurement (in arXiv:1505.05245 and arXiv:2007.11150), r²SCAN put the d states of Zn and Cd 1.6 to 3.2 eV too high.", "Energies are from the Fermi level, and states are counted down to −12 eV, or −17 for La 5d and Zn 3d. A shell may have gaps between its marks, so its centre is a mean and needn't be a level. Weight in a distant band can pull a mark far out, and the centre too.", "Densities of states are of both spins, and are converged to about 5%, except beside narrow peaks and in dips. Those at the Fermi level are averaged over about 0.1 eV, so beside a steep edge they take in its tail.", "The empty d shell of Sr is projected on for the shares, and not for the counts.", "The d shells of Sr and La are wide enough to take in part of the neighbours' states, so their weight in the filled states and at the Fermi level can be too high.", "The f shell of La is empty in the free atom, so its count is mixed in from other states, and its weight in the filled states and at the Fermi level depends much on the projection.", "These states are calculated without spin–orbit coupling, which would split Pt 5d."], "caution": "Some of these results are doubtful; see the notes after them.", "values": {"filled_shells": {"La 5d": {"electrons_per_atom": 2.3, "centre_eV": -2.84, "lower_mark_eV": -5.7, "upper_mark_eV": -0.2}, "La 4f": {"electrons_per_atom": 0.2, "centre_eV": -2.28, "lower_mark_eV": -4.4, "upper_mark_eV": -0.2}, "Pt 5d": {"electrons_per_atom": 9.3, "centre_eV": -3.18, "lower_mark_eV": -4.3, "upper_mark_eV": -2.5}, "Zn 3d": {"electrons_per_atom": 10.0, "centre_eV": -7.46, "lower_mark_eV": -7.6, "upper_mark_eV": -7.3}}, "states_at_the_fermi_level_per_eV_per_atom": 0.72, "mean_states_per_eV_per_atom_in_ranges_from_the_fermi_level": {"−1.5 to 0 eV": 0.34, "−0.3 to 0 eV": 0.6, "0 to 0.3 eV": 0.6, "0 to 1.5 eV": 0.7}, "shares_at_the_fermi_level_percent": {"La 5d": 30, "Sr 4d": 16, "Pt 5d": 9, "La 4f": 2, "the rest": 42}, "states_at_the_fermi_level_per_eV_per_atom_of_its_element": {"Sr 4d": 0.7, "La 5d": 1.32, "La 4f": 0.096, "Pt 5d": 0.19, "Zn 3d": 0.009}}, "structure": {"cell": {"a": 4.416, "c": 8.189}, "sites": [["Sr", "1a", 0, 0, 0], ["La", "1b", 0, 0, 0.5], ["Pt", "2d", "1/3", "2/3", 0.2736], ["Zn", "2d", "1/3", "2/3", 0.7441]], "relaxed_in": "r²SCAN", "starting_structure": "a calculated one from the Alexandria database"}, "ground_state": {"method": "r²SCAN", "program": "our DFT code", "energy_above_hull_meV_per_atom": 7, "magnetic_order": "none"}, "notes_on_the_results": {"notes": ["Within 1.5 eV of the Fermi level the density of states, per eV and atom and averaged over about 0.1 eV, is highest (0.98) at +0.95 eV. Within 1.5 eV of the Fermi level it is lowest (0.18) at −0.65 eV.", "The rest of the states lies in shells that aren't named, such as most elements' outer s, or in no orbital, as between the atoms. At the Fermi level it is so large that the named shells are a poor description. Most metals' empty p shells aren't projected on, so their neighbours' counts and shares take in part of that weight."]}, "run_times": {"this_property": ["Our DFT code, r²SCAN single point with density of states, 2 runs (6 atoms, 405 k-points, 2,312-point k-mesh for the density of states): 11 to 13 s each on 16 vCPUs (AMD EPYC).", "Of these, the runs added for the analysis of the shells (methods run: r²SCAN) used 2.9 vCPU-minutes.", "Of these, the runs added for the analysis of the Fermi level (methods run: r²SCAN) used 3.5 vCPU-minutes.", "A calculation may also rest on runs that weren't added for it."]}}